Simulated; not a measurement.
{"formula": "Sr2GaIrO6", "space_group": "P2_1/c", "property": "orbital make-up of the electronic states", "method": {"name": "r²SCAN, with Löwdin's projections of the states", "program": "our DFT code", "known_error": "In our tests on 61 crystals, our DFT code and VASP agreed within 0.05 eV on a centre and 1 point on a share nine times in ten, but another choice of orbitals often changes a share by 10 to 60% of itself, and typically moves a centre by 0.1 eV, or by 0.3 for an early metal's d and 0.7 for a metal's p."}, "notes": ["Our DFT code projects the states on free atoms' orbitals, made orthogonal by Löwdin's method, and our own script averages over energy, so counts and shares are approximate.", "A shell's centre is the mean energy of the middle 80% of its filled states, over all its element's atoms, and its marks are the means around their 10% and 90% points. Its count includes its share of the bonds, so a formally empty shell has one too.", "What a shell has below the lowest energy that is counted, as in the 2s bands of N, O and F, is left out, so its count can be short.", "Energies are from the valence-band top, and states are counted down to −12 eV, or −17 for Ga 4s. A shell may have gaps between its marks, so its centre is a mean and needn't be a level. Weight in a distant band can pull a mark far out, and the centre too.", "The shares of the highest filled and the lowest empty state are means over any states that are degenerate with them. Those within 0.3 eV can differ, since a flatter band nearby can outweigh that state.", "The rest of the states lies in shells that aren't named, such as most elements' outer s, or in no orbital, as between the atoms. Most metals' empty p shells aren't projected on, so their neighbours' counts and shares take in part of that weight.", "The empty d shell of Sr is projected on for the shares, and not for the counts.", "The d shell of Sr is wide enough to take in part of the neighbours' states, so its weight in the filled states can be too high.", "These states are calculated without spin–orbit coupling, which would split Ir 5d, and could mix or swap the make-up of the band edges.", "The remaining notes are on the crystal's structure and ground state.", "The crystal's structure is within 0.1 Å of space group C2/m.", "The ground state's band edges weren't searched for again with spin–orbit coupling, so its gap with that may be too wide. The ground state's two gaps alone don't show whether spin–orbit coupling has inverted the bands.", "The magnetic orders were compared without spin–orbit coupling, which is strong on Ir, and can change which is lowest.", "r²SCAN can choose the wrong magnetic order, or give one to a crystal that really has none."], "caution": "The crystal's structure or ground state is in some doubt; see the notes after the results.", "structure": {"cell": {"a": 5.562, "b": 5.5, "c": 9.588, "beta": 125.4}, "sites": [["Sr", "4e", 0.2511, -0.0002, 0.7498], ["Ga", "2a", 0, 0, 0], ["Ir", "2d", 0.5, 0, 0.5], ["O", "4e", 0.1963, 0.002, 0.2475], ["O", "4e", 0.2799, 0.7455, 0.0241], ["O", "4e", 0.278, 0.247, 0.0297]], "relaxed_in": "r²SCAN", "starting_structure": "a calculated one from the Alexandria database"}, "values": {"filled_shells": {"Ga 4s": {"electrons_per_atom": 0.4, "centre_eV": -8.08, "lower_mark_eV": -8.8, "upper_mark_eV": -4.7}, "Ga 4p": {"electrons_per_atom": 0.7, "centre_eV": -5.63, "lower_mark_eV": -7.3, "upper_mark_eV": -2.6}, "Ir 5d": {"electrons_per_atom": 6.4, "centre_eV": -4.66, "lower_mark_eV": -7.3, "upper_mark_eV": -0.5}, "O 2p": {"electrons_per_atom": 5.1, "centre_eV": -3.62, "lower_mark_eV": -6.8, "upper_mark_eV": -1.6}}, "shares_within_0.3_eV_of_the_valence_band_top_percent": {"Ir 5d": 48, "O 2p": 46, "Sr 4d": 3, "Ga 4p": 1, "the rest": 2}, "shares_within_0.3_eV_of_the_conduction_band_bottom_percent": {"Ir 5d": 53, "O 2p": 41, "Sr 4d": 3, "Ga 4p": 1, "the rest": 2}, "shares_of_the_highest_filled_state_percent": {"O 2p": 49, "Ir 5d": 46, "Sr 4d": 2, "Ga 4s": 1, "the rest": 2}, "shares_of_the_lowest_empty_state_percent": {"Ir 5d": 57, "O 2p": 35, "Sr 4d": 3, "Ga 4p": 2, "the rest": 4}}, "ground_state": {"method": "r²SCAN", "program": "our DFT code", "energy_above_hull_meV_per_atom": 16, "magnetic_order": "antiferromagnetic"}, "notes_on_the_results": {"notes": ["The remaining notes are on the crystal's structure and ground state.", "In its magnetic order, a distortion strains the crystal by up to 0.2% and shifts atoms by up to 0.04 Å, which is averaged out in the structure that is given.", "Without a U, the gap in r²SCAN of a compound with moments on an open d shell can be several times too narrow.", "By the formula's charges, its Ir has four 5d electrons, and in an octahedron spin–orbit coupling usually leaves such an ion with no moment (J = 0). So the real crystal may well have no moments on Ir, and no order of them. In our tests K₂OsBr₆ and Ba₂YIrO₆ kept their moments even with the coupling, though both are really non-magnetic (Warzanowski et al., doi:10.1103/PhysRevB.108.125120, 2023; and Hammerath et al., arXiv:1707.06027, 2017)."]}, "run_times": {"this_property": ["Our DFT code, r²SCAN single point with density of states, 2 runs (40 atoms, 4×4×4 k-mesh, 7×7×7 k-mesh for the density of states, spin-polarised): 5.0 to 5.2 min each on 16 vCPUs (AMD EPYC).", "Of these, the runs added for the analysis of the shells (methods run: r²SCAN) used 83 vCPU-minutes.", "Of these, the runs added for the analysis of the band edges (methods run: r²SCAN) used 80 vCPU-minutes.", "A calculation may also rest on runs that weren't added for it."]}}